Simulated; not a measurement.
{"formula": "Sr2CdWO6", "space_group": "P2_1/c", "property": "refractive index and optical absorption", "method": {"name": "r²SCAN by independent particles, moved to HSE06's gap, without excitons, local fields, phonons or spin–orbit coupling", "program": "dft", "known_error": "In our tests on 54 crystals with direct gaps over 1.2 eV, it missed the refractive index measured below the gap by 3% on average, while Abbe numbers were about a quarter too high, and absorption near the edge was often only half the measured."}, "notes": ["If p, d or f levels of W form a band edge, spin–orbit coupling mixes them, which can brighten a weak or forbidden transition, though not one that parity forbids, and can shrink the spread between polarisations.", "The onsets share the error of HSE06's gap. In our tests on 35 oxides of early transition metals to which it gave over 4 eV, HSE06's gap was always wider than the measured one, mostly an edge of absorption, by 1.0 eV on average.", "Coordinates of k are in the reciprocal axes of the conventional cell.", "The remaining notes are on the crystal's structure and ground state.", "In a wide-gap oxide of Ti, V, Nb, Ta, Mo or W, the gap in r²SCAN is typically 0 to 15% below the measured edge of absorption, by our tests.", "With spin–orbit coupling a gap in r²SCAN is usually too narrow, so it needn't be nearer the real one than the gap without."], "caution": "Some of these results are doubtful; see the notes after them.", "structure": {"cell": {"a": 5.734, "b": 5.853, "c": 9.958, "beta": 125.19}, "sites": [["Sr", "4e", 0.2394, 0.0436, 0.7486], ["Cd", "2a", 0, 0, 0], ["W", "2d", 0.5, 0, 0.5], ["O", "4e", 0.1907, 0.187, 0.4609], ["O", "4e", 0.2702, 0.7314, 0.4531], ["O", "4e", 0.3536, 0.0266, 0.2718]], "relaxed_in": "r²SCAN", "starting_structure": "a calculated one from the Materials Project"}, "values": {"refractive_index_at_long_wavelengths": 2.07, "electronic_permittivity": 4.27, "refractive_index_at_589_nm": 2.12, "refractive_index_at_589_nm_by_polarisation": {"at 8° from c": 2.11, "nearly perpendicular to the bc plane": 2.12, "along b": 2.13}, "birefringence_at_long_wavelengths": 0.012, "birefringence_at_589_nm": 0.014, "abbe_number": 26, "onset_of_direct_absorption_at_1_per_μm_eV": 4.81, "onset_above_band_gap_eV": 0.12, "onset_of_direct_absorption_at_10_per_μm_eV": 4.94, "direct_absorption_at_589_nm_per_μm": 0, "efficiency_of_an_ideal_solar_cell_0.5_μm_thick_by_direct_absorption_percent": 0.0}, "ground_state": {"method": "r²SCAN", "program": "dft", "energy_above_hull_meV_per_atom": 0, "magnetic_order": "none"}, "notes_on_the_results": {"notes": ["Every transition is moved up by 1.04 eV, which makes the least direct gap 4.76 eV, as in HSE06. The band gap in HSE06 is 4.69 eV, and without phonons nothing is absorbed between the two.", "The transition across r²SCAN's least direct gap, at the zone-boundary point k = (0.5, 0, −1), is weak: its Kane energy 2|p|²/m is 0.85 eV, as a mean over polarisations. The first transition at that point whose mean Kane energy is 1 eV or more lies 0.09 eV higher.", "Some polarisation reaches 1 per μm at 4.77 eV, and at 4.89 eV all of them do, a spread of 0.12 eV. The first polarisation lies nearly perpendicular to the ab plane and the last at 6° from a, 89° apart.", "Up to 12 eV, the mean ε₂, smoothed, has a peak of 8.2 at 6.1 eV.", "Spin–orbit coupling, which is left out, narrows the least direct gap by 0.14 eV, and may move the onsets by as much."]}, "run_times": {"this_property": ["HSE06 single point with band energies (20 atoms, 24 k-points, bands at 8 k-points): 35 s on 16 vCPUs (AMD EPYC).", "r²SCAN single point with independent-particle optics, 2 runs (20 atoms, 72 k-points): 35 s (1 k-point for the optics, 65 empty bands) and 9.6 min (90 empty bands) on 4 vCPUs (AMD EPYC).", "Together these used 50 vCPU-minutes."]}}